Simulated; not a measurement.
{"fragment": "cyclo[CH(CH2CH3)CH2CH2CH2CH2]", "formula": "C7H14", "face": "Ru(0001)", "about": "Part of a network of reactions for the thermal atomic layer deposition of Ru on itself. The slab was cut from the crystal at rev-vdW-DF2's lattice (a = 2.711, c = 4.276 Å), and is 6.4 Å thick, with its lowest 50% of atoms held. In rev-vdW-DF2's tests of this slab with Cl, CO and an adatom, a finer k-mesh than the energies' moved an energy of adsorption by up to 0.01 eV (0.5%), a wider cell (where the site was the same) by 0.01 eV (0.6%), and more held layers by 0.07 eV (3.3%), where the percentages are of those energies' mean size.", "method": "Plane-wave PAW DFT. rev-vdW-DF2 made the structures and vibrations, from starts that learned potentials proposed, and r²SCAN+rVV10, optB88-vdW and RPBE are single points on those structures. optB88-vdW is close kin to rev-vdW-DF2, so their agreement shows little, and RPBE has no dispersion, so it binds large fragments too weakly. A star marks what is adsorbed. Each fragment is alone in its cell on a clean face, where a film that grows is crowded and rough. Energies are electronic, with no zero-point energy unless they say so. The slab is Ru64, with its lowest 32 atoms held, in a cell of 1.02 nm² by 25 Å, with a dipole correction. Its k-mesh is 2×2 shifted for structures and 3×3 shifted for energies, which are extrapolated from a Gaussian smearing of 0.2 eV. Each energy had a search for lower electronic states. rev-vdW-DF2's also tested for a magnet, and the other methods have spin only where it found one. Free molecules and solids were relaxed in rev-vdW-DF2 too, in cells and meshes of their own, and each method has one cutoff for them and the slab. Atoms count as bonded within 1.22 times the sum of their covalent radii plus 0.1 Å, and hollows of different stacking aren't told apart. Wavenumbers are with the slab held still, so by the reduced mass the stretch of a bond to one of its atoms is too low, by up to about half where that atom is much the lighter.", "search": "The learned potential PET-MAD relaxed 64 starts, which were made by docking it at random sites. It then tried 32 changes to the lowest. Another learned potential relaxed 96 more starts. DFT relaxed 5 of the proposed structures.", "known_errors": ["Against 9 binding energies of H, O and small molecules on Ru, Rh and Ir, derived from measurements, the mean absolute error was 0.33 eV (29% of the mean size) in rev-vdW-DF2, 0.49 (43%) in r²SCAN+rVV10, 0.33 (29%) in optB88-vdW and 0.29 (25%) in RPBE. In rev-vdW-DF2, all of them were too strong. RPBE's error is mostly that of NH₃ and two alkanes, which it binds too weakly or not at all. In rev-vdW-DF2, 7 differences between them of over 0.2 eV (0.61 on average) were 25% off, and 100% had the right sign. So rev-vdW-DF2 missed our pass mark (0.2 eV and 25%, with differences under 50% off and 85% right in sign). Trends between faces are barely tested. No measured case had a halogen, a precursor or a large ligand, or was on Mo or a compound.", "A random 75 early fragments were searched again, about three times as hard and from another seed. In rev-vdW-DF2 that found a state over 0.1 eV lower (3% of a mean formation energy) in 6 of them, by at most 0.8 eV. The larger ones among them had had about 50 to 65 starts on PET-MAD, where later ones have 112."], "adsorption_energy_eV": {"reaction": "cyclo[CH(CH2CH3)CH2CH2CH2CH2](g) → cyclo[CH(CH2CH3)CH2CH2CH2CH2]*", "rev-vdW-DF2": -0.85, "r²SCAN+rVV10": -1.07, "optB88-vdW": -0.95, "RPBE": 0.5, "range": "1.57 eV, 186% of their mean size (0.22 eV without RPBE)", "signs": "differ, but only by RPBE's"}, "formation_energy_eV": {"reaction": "7 CH4(g) → cyclo[CH(CH2CH3)CH2CH2CH2CH2]* + 7 H2(g)", "rev-vdW-DF2": 3.78, "r²SCAN+rVV10": 4.2, "optB88-vdW": 3.7, "RPBE": 6.17, "range": "2.47 eV, 55% of their mean size (0.50 eV without RPBE)", "signs": "agree"}, "desorption": {"about": "Whole, by detailed balance with an ideal gas, assuming that every collision sticks with no barrier, on 15 sites a nm². It may react sooner. The adsorbate's atoms vibrate harmonically on a rigid slab, with imaginary modes and those under 50 cm⁻¹ raised to that, which understates the entropy of what is loosely bound.", "°C": [200, 300, 400], "rev-vdW-DF2_zero_point_change_on_adsorbing_eV": -0.1, "free_energy_of_adsorption_at_10_Pa_eV": {"rev-vdW-DF2": [0.36, 0.62, 0.88], "r²SCAN+rVV10": [0.14, 0.4, 0.66], "optB88-vdW": [0.25, 0.52, 0.77]}, "log10_rate_constant_per_s": {"rev-vdW-DF2": [7.7, 9.3, 10.4], "r²SCAN+rVV10": [5.4, 7.4, 8.7], "optB88-vdW": [6.6, 8.4, 9.6], "range": [2.3, 1.9, 1.7]}, "unbound_at_this_structure_or_too_weakly_bound_for_a_rate_in": ["RPBE"]}, "in_rev-vdW-DF2": {"bonded": "no bond to the slab", "bonds_to_the_slab_Å": "none, and the nearest contact is 2.05 Å", "own_bonds_Å": {"C1–C5": 1.52, "C5–C8": 1.52, "C8–H9": 1.14, "C8–C10": 1.53, "C10–C13": 1.54, "C13–C16": 1.54, "C8–C19": 1.53, "C16–C19": 1.54}, "bader_charge_e": -0.0, "bader_charges_e": {"C1": 0.02, "C5": 0.05, "C8": 0.04, "C10": 0.03, "C13": 0.03, "C16": 0.02, "C19": 0.03}, "work_function_eV": {"clean": 5.3, "with_it": 4.37}, "largest_move_of_a_slab_atom_Å": 0.02, "wavenumbers_cm-1": "37 52 56 76 90 103 140 147 172 216 242 385 424 522 613 695 735 783 837 880 897 904 929 945 983 1019 1029 1079 1093 1136 1139 1156 1182 1194 1201 1238 1248 1263 1275 1310 1319 1337 1382 1385 1399 1412 1414 1430 1433 2467 2642 2712 2759 2889 2896 2910 2924 2939 2965 2971 2980 2995 3017", "poses_and_their_eV_above_it_on_the_structures_mesh": [["no bond to the slab", 0.0], ["no bond to the slab", 0.04]], "structure_Å": "C1 0.00 0.00 3.41; H2 0.31 -0.06 2.34; H3 -0.11 1.07 3.65; H4 0.84 -0.41 4.00; C5 -1.29 -0.77 3.64; H6 -2.13 -0.27 3.11; H7 -1.55 -0.75 4.72; C8 -1.24 -2.22 3.19; H9 -1.11 -2.20 2.06; C10 -0.10 -3.09 3.73; H11 -0.04 -2.96 4.83; H12 0.88 -2.83 3.31; C13 -0.53 -4.53 3.37; H14 -0.08 -4.81 2.39; H15 -0.15 -5.28 4.08; C16 -2.07 -4.50 3.26; H17 -2.38 -4.84 2.23; H18 -2.57 -5.21 3.93; C19 -2.49 -3.05 3.48; H20 -3.36 -2.75 2.86; H21 -2.79 -2.89 4.54"}, "run_times": ["a search for a fragment's poses with the learned potential PET-MAD (85 atoms): 252 s on 16 vCPUs (AMD EPYC).", "relaxations with a learned potential, and not DFT (85 atoms): 18 s on one shared H100.", "rev-vdW-DF2 relaxation of a slab, 6 runs (64 to 85 atoms): 29 to 194 s each on 16 vCPUs (AMD EPYC).", "rev-vdW-DF2 single point on a slab, with a search for lower electronic states, 3 runs (64 to 85 atoms): 18 to 319 s each on 16 vCPUs (AMD EPYC).", "r²SCAN+rVV10 single point on a slab, with a search for lower electronic states, 2 runs (64 to 85 atoms): 115 to 119 s each on 16 vCPUs (AMD EPYC).", "optB88-vdW single point on a slab, with a search for lower electronic states, 2 runs (64 to 85 atoms): 35 to 51 s each on 16 vCPUs (AMD EPYC).", "RPBE single point on a slab, with a search for lower electronic states, 2 runs (64 to 85 atoms): 31 to 46 s each on 16 vCPUs (AMD EPYC).", "rev-vdW-DF2 force constants of an adsorbate by finite differences in the DFT code, 4 runs (85 atoms): 394 to 442 s each on 16 vCPUs (AMD EPYC)."]}